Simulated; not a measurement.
{"formula": "Mg4HgS5", "space_group": "R3m", "property": "elastic stiffness", "method": {"name": "r²SCAN, from the stresses under strains of about 1% with the atoms relaxed, at 0 K", "program": "dft", "known_error": "In our tests of r²SCAN on semiconductors and insulators without moments, the bulk modulus was typically 6% from the measured one (167 crystals), and the shear modulus 4%, mostly too high (57)."}, "notes": ["The constants are the independent ones, in Voigt's notation, with x along a and y in the plane of a and b.", "The first three moduli are a polycrystal's, as Hill's means of Reuss's and Voigt's bounds, and they give the sound speeds and the Debye temperature. The hydrostatic bulk modulus is a single crystal's, in the limit of zero pressure. The minimum conductivity is Cahill's estimate of what vibrations alone would carry in the same solid fully disordered, at high temperature, and isn't the crystal's.", "An elastically stable crystal can still have unstable vibrations.", "The values leave out spin–orbit coupling.", "The remaining notes are on the crystal's structure and ground state.", "The gap in r²SCAN is typically 20 to 30% too narrow, by our tests."], "structure": {"cell": {"a": 4.044, "c": 49.432}, "sites": [["Mg", "3a", 0, 0, 0], ["Mg", "3a", 0, 0, 0.1969], ["Mg", "3a", 0, 0, 0.3988], ["Mg", "3a", 0, 0, 0.7978], ["Hg", "3a", 0, 0, 0.597], ["S", "3a", 0, 0, 0.1472], ["S", "3a", 0, 0, 0.3492], ["S", "3a", 0, 0, 0.5454], ["S", "3a", 0, 0, 0.7482], ["S", "3a", 0, 0, 0.9505]], "relaxed_in": "r²SCAN", "starting_structure": "a calculated one from the Alexandria database"}, "values": {"bulk_modulus_GPa": 59.4, "shear_modulus_GPa": 19.3, "young_modulus_GPa": 52.2, "poisson_ratio": 0.35, "elastically_stable": true, "elastic_constants_GPa": {"C11": 91.5, "C12": 46.4, "C13": 40.0, "C33": 98.5, "C44": 16.8, "C14": -8.7}, "density_g_per_cm3": 3.26, "hydrostatic_bulk_modulus_GPa": 59.4, "bulk_modulus_bounds_GPa": [59.4, 59.4], "shear_modulus_bounds_GPa": [17.0, 21.6], "universal_anisotropy_index": 1.3, "bulk_over_shear_modulus": 3.08, "young_moduli_along_x_y_z_GPa": [53.8, 53.8, 75.3], "linear_compressibilities_along_x_y_z_per_TPa": [5.63, 5.63, 5.58], "longitudinal_sound_speed_km_per_s": 5.11, "transverse_sound_speed_km_per_s": 2.43, "mean_sound_speed_km_per_s": 2.74, "debye_temperature_K": 285, "minimum_lattice_thermal_conductivity_W_per_m_K": 0.68}, "ground_state": {"method": "r²SCAN", "program": "dft", "energy_above_hull_meV_per_atom": 38, "magnetic_order": "none"}, "run_times": {"this_property": ["r²SCAN relaxation in a fixed cell for the elastic constants, 4 runs (10 atoms, 100 k-points, 5 steps): 15 to 18 s each on 16 vCPUs (AMD EPYC), summing to 65 s.", "r²SCAN relaxation in a fixed cell for the elastic constants (10 atoms, 100 k-points, 2 steps): 15 s on 4 vCPUs (AMD EPYC).", "Together these used 18 vCPU-minutes."]}}